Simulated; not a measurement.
{"formula": "Cu6GaAl3", "space_group": "P2_1/m", "property": "relaxed structure and formation energy", "method": {"name": "r²SCAN", "program": "dft", "known_error": "On alloys and other crystals with few anions or none in our tests, it missed measured formation enthalpies by 0.05 eV per atom and volumes by 1.5% on average. Its competing phases and elements may have used any of our builds. Put on one zero, their energies agreed within 0.13 meV per atom in nine of ten, but about one magnetic run in fifty ended in another state."}, "notes": ["The hull is built from a list of measured and predicted phases of these elements, in the same method. Most of those were relaxed by a learned potential and then loosely by DFT, which in a few left the potential's cell as it was.", "In our tests the cohesive energies of 22 transition metals missed by 0.4 eV per atom on average, and a compound carries its elements' errors in proportion.", "The states at the Fermi level are averaged over about 0.1 eV.", "A label such as Cu1 counts that element's sites, in the structure's order.", "The formation energy is relative to fcc Cu, α-Ga and fcc Al.", "Our list of phases has no other structure of this formula, so none was compared."], "values": {"formation_energy_eV_per_atom": -0.186, "energy_above_hull_meV_per_atom": 26, "cohesive_energy_eV_per_atom": 3.88, "band_gap_eV": 0.0, "states_at_fermi_level_per_eV_per_atom": 0.23, "unenhanced_sommerfeld_coefficient_mJ_per_K2_per_mol_of_atoms": 0.54, "density_g_per_cm3": 6.99, "volume_Å3_per_atom": 12.64, "magnetic_order": "none", "dimensions_of_bonding": 3, "is_polar": false, "nearest_neighbours_Å": {"Cu–Al": 2.5, "Cu–Cu": 2.57, "Cu–Ga": 2.57}, "neighbours": {"Cu1": "7 Al at 2.54 to 2.72 Å and 5 Cu (2 at 2.62, 2 at 2.65 and 1 at 2.74 Å) [anticuboctahedron]", "Cu2 and Cu5": "4 Al at 2.54 to 2.64 Å, 3 Ga at 2.58 to 2.68 Å and 5 Cu at 2.61 to 2.74 Å [anticuboctahedron]", "Cu3": "8 Cu at 2.57 to 2.62 Å, 2 Al at 2.60 and 2.61 Å and 2 Ga at 2.61 Å [anticuboctahedron]", "Cu4": "4 Al (2 at 2.50, 1 at 2.51 and 1 at 2.70 Å), 7 Cu at 2.58 to 2.69 Å and 1 Ga at 2.59 Å [anticuboctahedron]", "Cu6": "5 Al (3 at 2.52, 1 at 2.56 and 1 at 2.75 Å), 1 Ga at 2.57 Å and 6 Cu (2 at 2.57, 2 at 2.65 and 2 at 2.69 Å) [anticuboctahedron]", "Ga": "10 Cu at 2.57 to 2.68 Å and 2 Al at 2.72 and 2.76 Å [anticuboctahedron]", "Al1": "8 Cu at 2.52 to 2.70 Å, 1 Ga at 2.72 Å and 3 Al (2 at 2.75 and 1 at 2.76 Å) [anticuboctahedron]", "Al2": "9 Cu at 2.50 to 2.72 Å and 3 Al (2 at 2.75 and 1 at 2.76 Å) [anticuboctahedron]", "Al3": "9 Cu at 2.52 to 2.75 Å, 2 Al at 2.75 Å and 1 Ga at 2.76 Å [anticuboctahedron]"}, "shortest_distances_of_other_pairs_Å": {"Ga–Ga": 3.65}, "lowest_mixture_of_other_formulas": [{"formula": "Cu9Al4", "space_group": "P-43m", "share_of_atoms": 0.65, "formation_energy_eV_per_atom": -0.23, "structure_is_from": "the Materials Project"}, {"formula": "CuAl", "space_group": "C2/m", "share_of_atoms": 0.2, "formation_energy_eV_per_atom": -0.238, "structure_is_from": "the Materials Project"}, {"formula": "CuGa2", "space_group": "Fm-3m", "share_of_atoms": 0.15, "formation_energy_eV_per_atom": -0.099, "structure_is_by_analogy": true}], "energy_above_that_mixture_meV_per_atom": 26}, "structure": {"cell": {"a": 7.008, "b": 4.202, "c": 9.337, "beta": 113.16}, "sites": [["Cu", "2e", 0.0699, 0.25, 0.3783], ["Cu", "2e", 0.2618, 0.25, 0.9715], ["Cu", "2e", 0.3642, 0.25, 0.272], ["Cu", "2e", 0.4612, 0.25, 0.5691], ["Cu", "2e", 0.6636, 0.25, 0.1701], ["Cu", "2e", 0.8626, 0.25, 0.7683], ["Ga", "2e", 0.5689, 0.25, 0.868], ["Al", "2e", 0.1578, 0.25, 0.6786], ["Al", "2e", 0.7476, 0.25, 0.4714], ["Al", "2e", 0.9728, 0.25, 0.0854]], "relaxed_in": "r²SCAN", "before_relaxation": {"source": "a calculated one from the Alexandria database", "space_group": "P2_1/m", "cell": {"a": 7.328, "b": 4.157, "c": 8.86, "beta": 104.8}, "sites": [["Cu", "2e", 0.0521, 0.25, 0.4047], ["Cu", "2e", 0.2506, 0.25, 0.9928], ["Cu", "2e", 0.3471, 0.25, 0.2968], ["Cu", "2e", 0.4474, 0.25, 0.5942], ["Cu", "2e", 0.6499, 0.25, 0.1943], ["Cu", "2e", 0.856, 0.25, 0.7986], ["Ga", "2e", 0.5578, 0.25, 0.8878], ["Al", "2e", 0.1505, 0.25, 0.6974], ["Al", "2e", 0.7416, 0.25, 0.5004], ["Al", "2e", 0.9585, 0.25, 0.1047]]}}, "notes_on_the_results": {"notes": ["DFT reaches this structure both by itself and after a learned potential has taken the relaxation's first steps. No distortion of lower symmetry was looked for, except any that an order of spins or orbitals brings, so the crystal may be unstable against one.", "The CuGa₂ in the mixture lies 21 meV per atom below a measured form, which is in space group P4/mmm (COD 1524302).", "No lower state came from starting with parallel spins."]}, "run_times": {"relaxation_and_ground_state": ["The learned potential PET-MAD, first guess at the structure, which DFT may not use (20 atoms): 15 s on 4 vCPUs (AMD EPYC).", "r²SCAN single point, 2 runs (20 atoms, 36 k-points, spin-polarised): 56 to 57 s each on 4 vCPUs (Intel Xeon).", "r²SCAN single point, 4 runs (20 atoms): from 10 s (120 k-points, light settings) to 38 s (360 k-points) on 16 vCPUs (Intel Xeon), summing to 90 s.", "r²SCAN relaxation, 5 runs (20 atoms): from 12 s (60 k-points, 5 steps) to 41 s (150 k-points, 10 steps) on 16 vCPUs (Intel Xeon), summing to 2.2 min.", "r²SCAN single point with band energies (20 atoms, 192 k-points, bands at 252 k-points): 41 s on 16 vCPUs (Intel Xeon).", "Together these used 79 vCPU-minutes."]}}